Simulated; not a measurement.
{"formula": "YScV2O8", "space_group": "I-4m2", "property": "infrared spectrum", "method": {"name": "r²SCAN, from the harmonic vibrations at Γ and the Born charges", "program": "dft", "known_error": "In our tests of r²SCAN on 200 measured infrared and Raman lines of 41 crystals, half of the frequencies were within 1.6% and nine in ten within 7%, soft ones worst, but no intensity was compared with a measurement."}, "notes": ["By symmetry, the optical modes are 4A1 + 2B1, seen in Raman spectra alone; 7B2 + 9E, seen in both Raman and infrared spectra; and 2A2, seen in neither.", "Only a few kinds of bond are examined in naming a mode's motion, so it may also stretch others.", "The lines are at their harmonic, transverse frequencies. Stability away from Γ wasn't calculated. Intensities are areas, averaged over directions and for a mole of the formula as it's written. A relative one has the largest as 100, and is null where symmetry forbids the line. Brackets give the direction of the field that is absorbed. Only the main shares of the kinetic energy are given.", "The remaining notes are on the crystal's structure and ground state.", "In our tests on thirteen oxides of pentavalent V, the gap in r²SCAN was from 13% narrower than the measured one to 30% wider, and more often wider."], "structure": {"cell": {"a": 6.968, "c": 6.186}, "sites": [["Y", "2a", 0, 0, 0], ["Sc", "2c", 0, 0.5, 0.25], ["V", "2b", 0, 0, 0.5], ["V", "2d", 0, 0.5, 0.75], ["O", "8i", 0.1923, 0, 0.6717], ["O", "8i", 0.3169, 0, 0.0685]], "relaxed_in": "r²SCAN", "starting_structure": "a calculated one, made by putting other elements into a structure from the Materials Project or the Crystallography Open Database and relaxing it with the learned potential PET-OMat"}, "values": {"infrared_active_lines": 16, "strongest_line_cm-1": 784, "its_intensity_km_per_mol": 5675, "total_intensity_km_per_mol": 13185, "highest_polar_longitudinal_frequency_cm-1": 976, "lines": [{"frequency_cm-1": 90, "symmetry": "A2", "relative_intensity": null, "raman_active": false, "kinetic_energy": "O 100%", "motion": "turns VO₄ groups"}, {"frequency_cm-1": 122, "symmetry": "E (⊥ c)", "relative_intensity": 0, "raman_active": true, "kinetic_energy": "O 54%, Y 23%"}, {"frequency_cm-1": 154, "symmetry": "E (⊥ c)", "relative_intensity": 0, "raman_active": true, "kinetic_energy": "O 62%, V 29%", "motion": "shifts VO₄ groups"}, {"frequency_cm-1": 163, "symmetry": "B2 (∥ c)", "relative_intensity": 9, "raman_active": true, "kinetic_energy": "Sc 75%, Y 18%", "motion": "stretches Sc–O"}, {"frequency_cm-1": 194, "symmetry": "A2", "relative_intensity": null, "raman_active": false, "kinetic_energy": "O 100%", "motion": "turns VO₄ groups"}, {"frequency_cm-1": 196, "symmetry": "B2 (∥ c)", "relative_intensity": 20, "raman_active": true, "kinetic_energy": "O 43%, Y 37%", "motion": "stretches Sc–O"}, {"frequency_cm-1": 211, "symmetry": "E (⊥ c)", "relative_intensity": 18, "raman_active": true, "kinetic_energy": "Sc 53%, O 27%, V 18%"}, {"frequency_cm-1": 242, "symmetry": "E (⊥ c)", "relative_intensity": 13, "raman_active": true, "kinetic_energy": "O 79%", "motion": "stretches Y–O and Sc–O"}, {"frequency_cm-1": 264, "symmetry": "B1", "relative_intensity": null, "raman_active": true, "kinetic_energy": "O 100%", "motion": "bends VO₄ groups"}, {"frequency_cm-1": 272, "symmetry": "E (⊥ c)", "relative_intensity": 2, "raman_active": true, "kinetic_energy": "O 44%, Y 34%, V 19%"}, {"frequency_cm-1": 285, "symmetry": "B2 (∥ c)", "relative_intensity": 5, "raman_active": true, "kinetic_energy": "O 46%, V 37%, Y 17%", "motion": "shifts VO₄ groups"}, {"frequency_cm-1": 319, "symmetry": "E (⊥ c)", "relative_intensity": 0, "raman_active": true, "kinetic_energy": "O 76%, V 19%"}, {"frequency_cm-1": 359, "symmetry": "B1", "relative_intensity": null, "raman_active": true, "kinetic_energy": "O 100%", "motion": "bends VO₄ groups"}, {"frequency_cm-1": 368, "symmetry": "A1", "relative_intensity": null, "raman_active": true, "kinetic_energy": "O 100%", "motion": "bends VO₄ groups"}, {"frequency_cm-1": 400, "symmetry": "E (⊥ c)", "relative_intensity": 0, "raman_active": true, "kinetic_energy": "O 86%", "motion": "bends VO₄ groups"}, {"frequency_cm-1": 439, "symmetry": "B2 (∥ c)", "relative_intensity": 0, "raman_active": true, "kinetic_energy": "O 69%, V 26%", "motion": "bends VO₄ groups"}, {"frequency_cm-1": 453, "symmetry": "A1", "relative_intensity": null, "raman_active": true, "kinetic_energy": "O 100%", "motion": "bends VO₄ groups"}, {"frequency_cm-1": 502, "symmetry": "B2 (∥ c)", "relative_intensity": 0, "raman_active": true, "kinetic_energy": "O 73%, V 23%", "motion": "bends VO₄ groups"}, {"frequency_cm-1": 784, "symmetry": "E (⊥ c)", "relative_intensity": 100, "raman_active": true, "kinetic_energy": "O 67%, V 33%", "motion": "stretches V–O antisymmetrically"}, {"frequency_cm-1": 795, "symmetry": "B2 (∥ c)", "relative_intensity": 33, "raman_active": true, "kinetic_energy": "O 61%, V 39%", "motion": "stretches V–O antisymmetrically"}, {"frequency_cm-1": 855, "symmetry": "B2 (∥ c)", "relative_intensity": 25, "raman_active": true, "kinetic_energy": "O 68%, V 31%", "motion": "stretches V–O antisymmetrically"}, {"frequency_cm-1": 860, "symmetry": "E (⊥ c)", "relative_intensity": 6, "raman_active": true, "kinetic_energy": "O 71%, V 28%", "motion": "stretches V–O antisymmetrically"}, {"frequency_cm-1": 886, "symmetry": "A1", "relative_intensity": null, "raman_active": true, "kinetic_energy": "O 100%", "motion": "stretches V–O symmetrically"}, {"frequency_cm-1": 941, "symmetry": "A1", "relative_intensity": null, "raman_active": true, "kinetic_energy": "O 100%", "motion": "stretches V–O symmetrically"}]}, "ground_state": {"method": "r²SCAN", "program": "dft", "energy_above_hull_meV_per_atom": 17, "magnetic_order": "none"}, "notes_on_the_results": {"notes": ["The Born charges, as means over directions and each element's atoms, are 4.32 for Y, 4.61 for Sc, 3.98 for V and −2.11 for O. A line's dipole needn't follow from the mean Born charges, since their principal values run from 3.37 to 5.28 for V and from −4.08 to −0.81 for O."]}, "run_times": {"this_property": ["r²SCAN DFPT Γ-point phonons, permittivity and Born charges with their ground state (12 atoms, 4×4×4 k-mesh, further k-points of its own for the field's response): 19 s on 16 vCPUs (AMD EPYC)."]}}